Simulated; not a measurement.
{"material": "anatase TiO₂ with 1 Sn for Ti in 8 formula units, as a (001) film at −2% biaxial strain", "wanted": "its permittivity, soft modes and gap, as a capacitor's dielectric", "series": ["anatase TiO₂ with 1 M for Ti in 8 formula units, as a (001) film at −2% biaxial strain: M changes", "anatase TiO₂ with 1 Sn for Ti in 8 formula units, as a (hkl) film at −2% biaxial strain: the film's plane changes", "anatase TiO₂ with 1 Sn for Ti in 8 formula units, as a (001) film under biaxial strain: the strain changes"], "method": "Plane-wave PAW DFT in VASP 6.6.1 (a patched build, r10), at 0 K and without spin, in a neutral periodic cell, Ti₇SnO₁₆. It has a cutoff of 600 eV, mostly the GW potentials, a correction for Pulay stress, and 8 k-points, moved a quarter of a step off Γ. The learned potential PET-MAD searched for distortions from 33 shaken starts, and PBEsol relaxed its lowest minimum. Each functional relaxed the atoms and the lattice itself, and went on downhill wherever a vibration at Γ was unstable, alone or with a strain, whose stiffness was taken from the learned potential. So only distortions with this cell's period were tried. The film is a bulk cell with no surfaces, which can stretch and shear out of its plane. Its strain is counted from the stress-free cell's lattice in the same functional, with the shear that its dopants' order gives it, and is positive in tension. Force constants are by central differences: along all 69 directions in PBEsol, and along the soft and polar ones (16 in r²SCAN+rVV10 and 14 in the LDA) in the others, with PBEsol's between the rest. Optical permittivities and Born charges are by perturbation theory, which VASP doesn't have for meta-GGAs. So each permittivity that is labelled r²SCAN+rVV10 has that functional's structure and forces, but PBEsol's optical part and Born charges on that structure. For fields of 1 MV/cm, the atoms are relaxed at fixed strain under the field's forces on their zero-field Born charges, with the symmetry that the field leaves. Gaps are on a finer mesh through Γ. A hybrid's is for the r²SCAN+rVV10 structure, as PBEsol's gap there plus the hybrid's change from it on a coarse mesh. The dielectric-dependent hybrid is PBE0 with its share of exact exchange set to 1 over PBEsol's mean optical permittivity there.", "definitions": "Permittivities are relative and at fixed strain, for one domain with classical ions at 0 K, and have no part from moving walls, hopping defects or carriers. a, b and c are the conventional axes of the ideal anatase structure, as this cell deforms them. Where it shears them, values along a, b and c are along the three perpendicular directions that lie nearest to them. A mean is a third of the trace. A numerical range is for every force constant being 0.1 eV/Å² stiffer or softer, and a permittivity is given as over a value where a direction that carries a dipole is too flat to resolve. The permittivity between two fields is the change in electric displacement over the change in field, each applied to the relaxed cell. An axis's soft mode is the lowest transverse vibration that gives at least a tenth of the ions' permittivity along it, or else the one that gives most. Where several give about a tenth, a slight change in the forces can change which that is. Even with no strain, a film's plane can split equal vibrations, and so their share. A negative frequency is an imaginary one. A polar distortion is one that allows a polarisation which the ions on their ideal sites wouldn't, and may be only a dopant's off-centring. Shifts are from the nearest ideal sites, less the anions' mean shift. Their polarisation has no part from the electrons, and includes that of the atoms that move around a dopant or vacancy, which isn't ferroelectricity. Space groups hold within 0.012 Å, and coordinations are Hoppe's effective ones. A cell's framework is the bonds of the cations on Ti's sites, up to 1.3 times each one's mean length. The cell counts as its phase while it keeps most of the ideal framework's bonds, gains few others, and keeps roughly its shape, so it may be tilted, distorted, or rebuilt around a dopant.", "known_errors": ["Against measurements, where the first method is judged by marks that were set beforehand. In these checks alone, a cell with any polar distortion counts as having a 1/ε of 0, since none of the measured crystals is ferroelectric.", "1/ε of rutile, anatase, SnO₂ and GeO₂ at room temperature, in r²SCAN+rVV10, PBEsol and the LDA: 7 values are off by a mean 27%, 31% and 21%, or with signs −23%, −31% and −19% (mark 20%). That misses.", "1/ε of rutile, titanates and BaZrO₃ under 50 K, in r²SCAN+rVV10, PBEsol and the LDA: 6 values are off by a mean 32%, 49% and 31%, or with signs −27%, −49% and −2.7% (mark 20%). That misses.", "1/ε between undoped oxides or their axes, in r²SCAN+rVV10, PBEsol and the LDA: 20 changes are off by 23%, 24% and 26% of their mean size (mark 50%); the sign is right in 20, 20 and 20 of 20 (mark 80%). That passes. Scored again afterwards, with each polar cell's own permittivity: 20 changes are off by 24%, 26% and 26% of their mean size; the sign is right in 20, 19 and 20 of 20.", "1/ε with doping or alloying, in rutile, perovskites and MgO, where Al in rutile has only a sign, in r²SCAN+rVV10, PBEsol and the LDA: 7 changes are off by 132%, 122% and 136% of their mean size (mark 50%); the sign is right in 8, 5 and 7 of 10 (mark 80%). That misses. Scored again afterwards, with each polar cell's own permittivity: 7 changes are off by 62%, 72% and 63% of their mean size; the sign is right in 8, 6 and 7 of 10.", "Anatase's soft mode under strain, with no measurement on strained rutile, in r²SCAN+rVV10, PBEsol and the LDA: 3 changes are off by 113%, 121% and 62% of their mean size (mark 50%); the sign is right in 3, 3 and 3 of 3 (mark 100%). That misses.", "SrTiO₃'s permittivity between ±1 MV/cm at room temperature, from a fit that is probably extrapolated, and which of two directions in rutile a field lowers more, in r²SCAN+rVV10, PBEsol and the LDA: 1 value is off by 39%, 54% and 17%, or with signs 39%, 54% and 17% (mark 30%); the sign is right in 1, 1 and 1 of 1 (mark 100%). That misses.", "Undoped oxides' soft modes at room temperature, in r²SCAN+rVV10, PBEsol and the LDA: 11 values are off by a mean 17%, 27% and 15%, or with signs −14%, −27% and −9% (mark 15%). That misses.", "Lattice constants from rutile to RuO₂, IrO₂ and SnO₂, in r²SCAN+rVV10, PBEsol and the LDA: 6 changes are off by 10%, 17% and 16% of their mean size (mark 20%); the sign is right in 6, 6 and 6 of 6 (mark 100%). That passes.", "Undoped oxides' lattice constants at room temperature, in r²SCAN+rVV10, PBEsol and the LDA: 12 values are off by a mean 0.2%, 0.3% and 1.2%, or with signs −0.2%, −0.3% and −1.2% (mark 0.5%). That passes.", "Undoped oxides' optical permittivity, which for the first method is PBEsol's on its structure, in r²SCAN+rVV10, PBEsol and the LDA: 7 values are off by a mean 15%, 16% and 15%, or with signs 15%, 16% and 15% (mark 10%). That misses.", "Undoped oxides' gaps, mostly optical ones, in HSE06, the dielectric-dependent hybrid, r²SCAN+rVV10, PBEsol and the LDA: 18 values are off by a mean 8%, 6%, 29%, 42% and 40%, or with signs −2.6%, 3.0%, −29%, −42% and −40% (mark 10%); 11 changes are off by 38%, 20%, 38%, 48% and 43% of their mean size (mark 50%); the sign is right in 10, 11, 10, 9 and 10 of 11 (mark 80%). That passes.", "A ferroelectric cell's permittivity is that of one frozen domain. So a dopant or strain that makes it more polar can lower it here, and yet raise it at room temperature, by bringing the Curie point nearer. No such permittivity has a check against measurements.", "A finer k-mesh moved a soft mode's force constant by up to 0.1 eV/Å² in rutile, anatase and SrTiO₃, which is about 3% of a permittivity of 100, and 30% of one of 1,000. Equivalent axes can differ by as much. Four cases were repeated whole on finer meshes, which moved their gaps by under 1%.", "In the first 63 repeats in Quantum ESPRESSO, with other potentials, PBEsol's 1/ε differed by a median 3%. Soft crystals differed more: KTaO₃'s permittivity was about 330 here and 2,500 there, and BaO's 109 and 75.", "A doped cell is one arrangement, and not an average over them. So the arrangement, and the cell's shape, can decide the sign of a change, and of a trend with the share.", "The learned potential slightly favours polar forms. Of the first 135 cells that were searched again from another seed, two ended lower, by 1 and 4 meV per formula unit. "], "doubts": ["Some of these results are doubtful; see the notes after them."], "static_permittivity_normal_to_the_film": {"r²SCAN+rVV10": 23.0, "PBEsol": 23.8, "LDA": 22.1}, "static_permittivity_along_a_b_c": {"r²SCAN+rVV10": [36.0, 36.0, 23.0], "PBEsol": [38.1, 38.1, 23.8], "LDA": [33.5, 33.5, 22.1]}, "mean_static_permittivity": {"r²SCAN+rVV10": 31.7, "PBEsol": 33.3, "LDA": 29.7}, "optical_permittivity_along_a_b_c": {"PBEsol on the r²SCAN+rVV10 structure": [6.33, 6.33, 5.81], "PBEsol": [6.32, 6.32, 5.81], "LDA": [6.33, 6.33, 5.8]}, "normal to the film": {"static_permittivity's_numerical_range": {"r²SCAN+rVV10": [22.8, 23.3], "PBEsol": [23.6, 24.1], "LDA": [21.9, 22.3]}, "permittivity_between_fields_of_±1_MV_per_cm": {"r²SCAN+rVV10": 23.0, "PBEsol": 23.7, "LDA": 22.1}, "polarisation_gained_in_each_field_uC_per_cm2": {"r²SCAN+rVV10": [1.95, 1.95], "PBEsol": [2.01, 2.01], "LDA": [1.87, 1.87]}, "energy_stored_in_each_field_J_per_cm3": {"r²SCAN+rVV10": [0.98, 0.98], "PBEsol": [0.99, 0.99], "LDA": [0.93, 0.93]}}, "soft_mode_along_a_b_c_per_cm": {"r²SCAN+rVV10": [267, 267, 306], "PBEsol": [255, 255, 291], "LDA": [260, 260, 307]}, "its_share_of_the_ions'_permittivity": {"r²SCAN+rVV10": [0.53, 0.53, 0.39], "PBEsol": [0.5, 0.5, 0.35], "LDA": [0.4, 0.4, 0.34]}, "the_cell's_lowest_and_highest_optical_vibration_per_cm": {"PBEsol": [32, 837]}, "gap_eV": {"r²SCAN+rVV10": 2.82, "PBEsol": 2.42, "LDA": 2.42, "HSE06": 3.99, "dielectric-dependent hybrid": 3.9}, "dielectric-dependent_hybrid's_share_of_exact_exchange": 0.162, "space_group": {"r²SCAN+rVV10": "P-42m", "PBEsol": "P-42m", "LDA": "P-42m"}, "a_b_c_A": {"r²SCAN+rVV10": [3.716, 3.716, 9.999], "PBEsol": [3.711, 3.711, 10.056], "LDA": [3.683, 3.683, 9.975]}, "angles_deg": {"r²SCAN+rVV10": [90.0, 90.0, 90.0], "PBEsol": [90.0, 90.0, 90.0], "LDA": [90.0, 90.0, 90.0]}, "volume_per_formula_unit_A3": {"r²SCAN+rVV10": 34.52, "PBEsol": 34.63, "LDA": 33.83}, "mean_polar_shift_of_Ti_along_a_b_c_A": {"r²SCAN+rVV10": [0.0, 0.0, 0.0], "PBEsol": [0.0, 0.0, 0.0], "LDA": [0.0, 0.0, 0.0]}, "as_a_film": {"normal_along_a_b_c": [0.0, 0.0, 1.0], "mean_stress_in_the_plane_GPa": {"r²SCAN+rVV10": -5.8, "PBEsol": -5.3, "LDA": -5.6}, "energy_over_the_stress-free_cell_meV_per_formula_unit": {"r²SCAN+rVV10": 25.4, "PBEsol": 23.3, "LDA": 24.1}}, "what_explains_them_in_r²SCAN+rVV10": {"by_element": {"Ti": {"mean_bond_A": 1.934, "shortest_bond_A": 1.881, "coordination": 5.9, "largest_shift_A": 0.06, "mean_PBEsol_born_charge_along_a_b_c_e": [6.35, 6.35, 5.33]}, "Sn": {"mean_bond_A": 2.02, "shortest_bond_A": 1.991, "coordination": 5.9, "largest_shift_A": 0.0, "mean_PBEsol_born_charge_along_a_b_c_e": [4.68, 4.68, 4.83]}, "O": {"largest_shift_A": 0.14, "mean_PBEsol_born_charge_along_a_b_c_e": [-3.07, -3.07, -2.64]}}, "framework's_bonds": {"ideal": 48, "lost": 0, "new": 0}, "valence_edge": {"over_the_mean_potential_at_the_oxygen_cores_eV": 122.21, "elements'_shares": {"O": 0.97}}, "conduction_edge": {"over_the_mean_potential_at_the_oxygen_cores_eV": 125.03, "elements'_shares": {"Ti": 0.98}}}, "changes": {"from": "anatase TiO₂ with 1 Sn for Ti in 8 formula units, as a (001) film at 0% biaxial strain", "1000 over the static permittivity normal to the film": {"r²SCAN+rVV10": 1.4, "PBEsol": 1.8, "LDA": 2.0, "methods_agree_on_the_sign": "yes"}, "1000 over the mean static permittivity": {"r²SCAN+rVV10": 9.2, "PBEsol": 9.7, "LDA": 9.1, "methods_agree_on_the_sign": "yes"}, "the permittivity between fields of ±1 MV/cm normal to the film": {"r²SCAN+rVV10": -0.8, "PBEsol": -1.1, "LDA": -0.8, "methods_agree_on_the_sign": "yes"}, "the gap, in eV": {"r²SCAN+rVV10": 0.24, "PBEsol": 0.24, "LDA": 0.26, "HSE06": 0.25, "dielectric-dependent hybrid": 0.26, "methods_agree_on_the_sign": "yes"}}, "r²SCAN+rVV10_structure": {"cell_A": [[3.716, 3.716, 0.0], [3.716, -3.716, 0.0], [0.0, 0.0, -9.999]], "fractional_positions": {"Ti": "0.0000 0.5000 0.5000; 0.2474 0.2526 0.2439; 0.0000 0.0000 0.0000; 0.2474 0.7474 0.7561; 0.7526 0.2526 0.7561; 0.7526 0.7474 0.2439; 0.5000 0.5000 0.0000", "Sn": "0.5000 0.0000 0.5000", "O": "0.0000 0.5000 0.2922; 0.0000 0.5000 0.7078; 0.0000 0.0000 0.8002; 0.5000 0.0000 0.2900; 0.2496 0.2504 0.0441; 0.2423 0.2577 0.4455; 0.5000 0.0000 0.7100; 0.0000 0.0000 0.1998; 0.2423 0.7423 0.5545; 0.2496 0.7496 0.9559; 0.5000 0.5000 0.8002; 0.7577 0.2577 0.5545; 0.7504 0.7496 0.0441; 0.7577 0.7423 0.4455; 0.7504 0.2504 0.9559; 0.5000 0.5000 0.1998"}}, "notes_on_the_results": {"doubts": ["In r²SCAN+rVV10 and the LDA a vibration is so flat that the space group, and the directions of any tilts or polarisation, aren't settled."]}, "run_times": ["a search with the learned potential PET-MAD, 2 runs (24 atoms): 66 to 85 s each on 16 vCPUs (AMD EPYC).", "PBEsol relaxation in VASP, 4 runs (24 atoms): 123 to 183 s each on 16 vCPUs (AMD EPYC, Intel Xeon).", "PBEsol forces on displaced atoms in VASP, 2 runs (24 atoms): 923 to 1,081 s each on 16 vCPUs (AMD EPYC).", "r²SCAN+rVV10 relaxation in VASP, 2 runs (24 atoms): 785 to 1,172 s each on 16 vCPUs (AMD EPYC).", "PBEsol permittivity and Born charges by perturbation theory in VASP, 3 runs (24 atoms): 686 to 918 s each on 16 vCPUs (AMD EPYC, Intel Xeon).", "r²SCAN+rVV10 forces on displaced atoms in VASP, 4 runs (24 atoms): 498 to 1,157 s each on 16 vCPUs (AMD EPYC).", "r²SCAN+rVV10 relaxation under constant forces in VASP (24 atoms): 1,516 s on 16 vCPUs (AMD EPYC).", "r²SCAN+rVV10 levels on a fine mesh in VASP (24 atoms): 659 s on 16 vCPUs (AMD EPYC).", "PBEsol relaxation under constant forces in VASP (24 atoms): 220 s on 16 vCPUs (AMD EPYC).", "PBEsol levels on a fine mesh in VASP, 3 runs (24 atoms): 261 to 287 s each on 16 vCPUs (AMD EPYC).", "LDA relaxation in VASP, 2 runs (24 atoms): 120 to 199 s each on 16 vCPUs (AMD EPYC, Intel Xeon).", "LDA forces on displaced atoms in VASP, 2 runs (24 atoms): 399 to 446 s each on 16 vCPUs (AMD EPYC).", "LDA permittivity and Born charges by perturbation theory in VASP (24 atoms): 765 s on 16 vCPUs (AMD EPYC).", "LDA relaxation under constant forces in VASP (24 atoms): 139 s on 16 vCPUs (Intel Xeon).", "LDA levels on a fine mesh in VASP (24 atoms): 275 s on 16 vCPUs (AMD EPYC).", "HSE06 single point in VASP, 2 runs (24 atoms): 633 to 915 s each on 32 vCPUs (AMD EPYC).", "dielectric-dependent hybrid single point in VASP (24 atoms): 495 s on 32 vCPUs (AMD EPYC)."]}